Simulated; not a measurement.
{"molecule": "AlH2", "what": "The cross section and rate for the ionisation of aluminium dihydride by electrons, with its polarisability, in the gas", "formula": "H2Al", "about": "Each species is calculated as one molecule in vacuum, in its lowest form found. Molecules are chosen to fill series, and some have never been made.", "series": ["The ions of MH2, in the gas", "The ions of AlHX, in the gas", "The ions of AlX2, in the gas", "The ions of AlHₙ, in the gas", "The ions of AlH₂₋ₙMeₙ, in the gas", "The ions of AlH₂₋ₙEtₙ, in the gas", "The ions of AlH₂₋ₙ(iPr)ₙ, in the gas", "The ions of AlH₂₋ₙ(iBu)ₙ, in the gas", "The ions of AlH₂₋ₙ(tBu)ₙ, in the gas", "The ions of AlH₂₋ₙ(CF3)ₙ, in the gas", "The ions of AlH₂₋ₙ(vinyl)ₙ, in the gas", "The ions of AlH₂₋ₙ(SiH3)ₙ, in the gas", "The ions of AlH₂₋ₙFₙ, in the gas", "The ions of AlH₂₋ₙClₙ, in the gas", "The ions of AlH₂₋ₙBrₙ, in the gas", "The ions of AlH₂₋ₙIₙ, in the gas", "The ions of AlH₂₋ₙ(NCO)ₙ, in the gas", "The ions of AlH₂₋ₙ(NH2)ₙ, in the gas", "The ions of AlH₂₋ₙ(NMe2)ₙ, in the gas", "The ions of AlH₂₋ₙ(NEtMe)ₙ, in the gas", "The ions of AlH₂₋ₙ(NEt2)ₙ, in the gas", "The ions of AlH₂₋ₙ(OH)ₙ, in the gas", "The ions of AlH₂₋ₙ(OMe)ₙ, in the gas", "The ions of AlH₂₋ₙ(OEt)ₙ, in the gas", "The ions of AlH₂₋ₙ(OiPr)ₙ, in the gas", "The ions of AlH₂₋ₙ(SH)ₙ, in the gas"], "method": {"structure": "The lowest form found of the neutral, a doublet, from starts that the learned potential OrbMol-v2 proposed. It was relaxed in ωB97X-D3(BJ), in PySCF.", "cross_section": "The binary-encounter-Bethe (BEB) model of Kim and Rudd (Phys. Rev. A 50, 3954), a formula with no fitted constant, on the binding and kinetic energies of Hartree–Fock orbitals from PySCF 2.15.1. Those are in def2-TZVP. The level with the largest share (97%) of the orbital that ωB97X-D3(BJ)'s ion lacks is moved to ωB97M-V's vertical ionisation energy, as is any that lies above that, and the others keep Hartree–Fock's energies, which are often too deep. The rates depend strongly on those levels, so they're rougher than the peak. It's the total over all the ions that a collision gives, but leaves out excitation followed by autoionisation. Orbitals of like energies are listed together. Atoms beyond Ne have that basis uncontracted, and SBKJC core potentials, after Huo and Kim (Chem. Phys. Lett. 319, 576). Ionisation from those cores is left out.", "on_G₀W₀'s_levels": "The same sum, on ωB97X-D3(BJ)'s orbitals in that basis, with their binding energies from PySCF's G₀W₀ (density-fitted, by analytic continuation), and with no level moved. Each estimates a band of the photoelectron spectrum, without spin–orbit coupling, though beyond about 20 eV a real band often breaks up into satellites. Levels that DFT puts deeper than 40 eV only keep DFT's energies, and are marked so. A level's make-up is Löwdin's, in the free atoms' orbitals. Each spin has levels of its own, which only roughly stand for the ion's multiplets.", "dipole_and_polarisability": "ωB97M-V without its VV10 term, in PySCF, with all electrons in x2c-TZVPPall and diffuse functions. The polarisability is the electronic part alone, from the dipole in small static fields."}, "checks_against_measurements": ["On 13 measured peak cross sections of main-group molecules (etchants, CO2 and halides of Si, Ga, Ge and Sn), BEB on Hartree–Fock's levels is off by a mean of 1.54 Å² (20.6%), and it misses the limits that were set beforehand (20% in values, 50% in their differences, and 85% of those with the right sign). Its mean signed error is -9.8%, and its largest is 3.71 Å². Its differences between related molecules are 38% off, and 10 of the 11 that are clearly not zero have the right sign. On those 13, BEB on G₀W₀'s levels is off by 22.7%, and misses the limits too. On 7 more (alcohols, oxides of nitrogen and C2H2), which are too few to judge, the two are off by 12.5% and 20.6%, or 16.1% and 19.5% with a rough value for SiMe4.", "The rates, and the cross sections away from the peak, aren't checked.", "On 240 measured photoelectron bands up to 20 eV, of 50 small closed-shell molecules with no metal (matched in order), G₀W₀ is off by a mean of 0.24 eV (1.6%) and at most 1.0 eV, which passes the limit of 3% that was set beforehand. On 58 measured first bands of closed shells, many with heavy atoms, G₀W₀ is off by a mean of 0.15 eV (1.3%) and at most 0.5 eV, which passes the limit of 3% that was set beforehand. Radicals' aren't checked.", "On 16 measured polarisabilities (of hydrides, halides, three metallocenes and OsO4), ωB97M-V is off by a mean of 0.31 Å³ (3.6%), which passes the limit of 6% that was set beforehand, as do its trends. It had no case like this one, so this counts as unchecked."], "vertical_ionisation_energy_eV": {"ωB97M-V": 7.75, "PBE0-D3(BJ)": 7.99, "r²SCAN-D4": 8.05, "B2GP-PLYP-D3(BJ)": 7.87, "CCSD(T)": 7.86}, "Hartree–Fock_orbitals_[binding_eV,kinetic_eV,electrons]": [[8.2, 9.2, 1, "moved to the ionisation energy"], [11.3, 12.3, 1], [12.0, 12.7, 1], [14.3, 8.6, 1], [15.3, 8.2, 1]], "BEB_cross_section_Å²": {"8 eV": 0.0552, "10 eV": 0.512, "12 eV": 0.953, "15 eV": 1.82, "20 eV": 3.14, "30 eV": 4.42, "50 eV": 4.86, "70 eV": 4.62, "100 eV": 4.1, "200 eV": 2.86, "500 eV": 1.52, "1000 eV": 0.888}, "its_peak": {"eV": 48, "Å²": 4.87}, "BEB_rate_coefficient_for_Maxwellian_electrons_m³_per_s": {"kT = 2 eV": {"value": 5.4e-16, "with_the_methods'_highest_and_lowest_ionisation_energies": [4.5e-16, 5.4e-16]}, "kT = 3 eV": {"value": 2.9e-15, "with_the_methods'_highest_and_lowest_ionisation_energies": [2.5e-15, 2.9e-15]}, "kT = 5 eV": {"value": 1.3e-14, "with_the_methods'_highest_and_lowest_ionisation_energies": [1.2e-14, 1.3e-14]}, "kT = 10 eV": {"value": 4.9e-14, "with_the_methods'_highest_and_lowest_ionisation_energies": [4.7e-14, 4.9e-14]}}, "on_G₀W₀'s_levels": {"G₀W₀_levels_[binding_eV,kinetic_eV,electrons,make-up]": [[8.1, 9.4, 1, "60% Al 3p, 23% Al 3s"], [11.2, 12.5, 1, "66% H 1s, 31% Al 3p"], [11.6, 12.9, 1, "68% H 1s, 29% Al 3p"], [13.9, 8.4, 1, "50% H 1s, 46% Al 3s"], [14.6, 8.1, 1, "51% Al 3s, 47% H 1s"]], "BEB_cross_section_Å²": {"10 eV": 0.377, "12 eV": 0.824, "15 eV": 1.73, "20 eV": 3.1, "30 eV": 4.41, "50 eV": 4.88, "70 eV": 4.64, "100 eV": 4.12, "200 eV": 2.88, "500 eV": 1.53, "1000 eV": 0.893}, "its_peak": {"eV": 48, "Å²": 4.88}, "BEB_rate_coefficient_for_Maxwellian_electrons_m³_per_s": {"kT = 2 eV": 4.4e-16, "kT = 3 eV": 2.5e-15, "kT = 5 eV": 1.2e-14, "kT = 10 eV": 4.8e-14}, "agreement": "Its first level, at 8.13 eV, is 5% above ωB97M-V's vertical ionisation energy. Its peak is within 1% of that on Hartree–Fock's levels, and its rate at kT = 3 eV is 12% below theirs."}, "in_ωB97M-V": {"dipole_moment_D": 0.59, "mean_polarisability_Å³": 6.38}, "atoms_in_ωB97X-D3(BJ)_Å": "Al 0.000 0.000 0.000; H -0.310 0.908 1.279; H 1.531 -0.257 -0.384", "run_times": ["ωB97X-D3(BJ) relaxations of a neutral species, with its vibrations, and its single points in four functionals and with spin–orbit coupling, and its ions at that structure, its Hartree–Fock orbitals and its dipole in small fields, in PySCF (3 atoms): 40 s on 4 vCPUs (AMD EPYC).", "ωB97X-D3(BJ) single points of a neutral and its cation, with the neutral's Hartree–Fock orbitals and G0W0 levels, in PySCF (3 atoms): 9 s on 4 vCPUs (Intel Xeon)."]}